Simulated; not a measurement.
{"formula": "C16H14IN5", "space_group": "P2_1", "property": "refractive index and optical absorption", "method": {"name": "r²SCAN+rVV10 by independent particles, moved to HSE06's gap, without excitons, local fields, phonons or spin–orbit coupling", "program": "dft", "known_error": "In our tests on three crystals of molecules or rare-gas atoms the refractive index was 6 to 9% too high, partly because their relaxed cells are denser than the measured ones."}, "notes": ["Local fields, which are strong in a molecule or a molecular ion, would lower the index most along its bonds, and can halve the birefringence. If p, d or f levels of I form a band edge, spin–orbit coupling mixes them, which can brighten a weak or forbidden transition, though not one that parity forbids, and can shrink the spread between polarisations.", "The onsets rest on HSE06's gap, which is too narrow in such crystals, and leave out excitons, which lower a real edge and so take back much of that error, or reverse it. In our two tests, that gap lay 0.3 and 0.4 eV above the measured edge of absorption.", "Coordinates of k are in the reciprocal axes of the conventional cell.", "The remaining notes are on the crystal's structure and ground state.", "In a crystal of molecules, the gap in r²SCAN+rVV10 was typically 35 to 45% narrower than by G₀W₀ in our tests."], "structure": {"cell": {"a": 8.216, "b": 8.382, "c": 11.369, "beta": 102.98}, "sites": [["C", "2a", 0.0166, -0.0002, 0.3965], ["C", "2a", 0.054, 0.0923, 0.2885], ["C", "2a", 0.0571, 0.2267, 0.693], ["C", "2a", 0.107, 0.3674, 0.6459], ["C", "2a", 0.1727, 0.1084, 0.7374], ["C", "2a", 0.2075, 0.4329, 0.1826], ["C", "2a", 0.2103, 0.1982, 0.3211], ["C", "2a", 0.2387, 0.5, 0.078], ["C", "2a", 0.2489, 0.2741, 0.2099], ["C", "2a", 0.2744, 0.3883, 0.644], ["C", "2a", 0.3124, 0.4126, 0], ["C", "2a", 0.3286, 0.9877, 0.4575], ["C", "2a", 0.325, 0.1859, 0.1332], ["C", "2a", 0.3403, 0.13, 0.7358], ["C", "2a", 0.3565, 0.2548, 0.0296], ["C", "2a", 0.3907, 0.2701, 0.6893], ["H", "2a", 0.0328, 0.5822, 0.5456], ["H", "2a", 0.0547, 0.6657, 0.7494], ["H", "2a", 0.0735, 0.7111, 0.3056], ["H", "2a", 0.0704, 0.0071, 0.219], ["H", "2a", 0.1334, -0.0012, 0.7735], ["H", "2a", 0.1535, 0.5029, 0.2441], ["H", "2a", 0.1901, 0.2926, 0.3835], ["H", "2a", 0.3129, 0.4971, 0.6065], ["H", "2a", 0.3362, 0.4651, 0.9184], ["H", "2a", 0.3615, 0.0633, 0.1558], ["H", "2a", 0.4304, 0.0371, 0.7695], ["H", "2a", 0.416, 0.186, 0.9705], ["H", "2a", 0.4671, 0.1498, 0.3909], ["H", "2a", 0.5207, 0.2869, 0.6867], ["N", "2a", 0.1756, 0.9376, 0.4652], ["N", "2a", 0.1943, 0.8193, 0.5484], ["N", "2a", 0.3529, 0.8015, 0.587], ["N", "2a", 0.3519, 0.099, 0.3784], ["N", "2a", 0.4424, 0.9035, 0.5343], ["I", "2a", 0.1767, 0.7413, 0.0389]], "relaxed_in": "r²SCAN+rVV10", "starting_structure": "a measured one from the Crystallography Open Database"}, "values": {"refractive_index_at_long_wavelengths": 1.77, "electronic_permittivity": 3.14, "refractive_index_at_589_nm": 1.81, "refractive_index_at_589_nm_by_polarisation": {"at 33° from c": 1.71, "at 20° from a": 1.83, "along b": 1.9}, "birefringence_at_long_wavelengths": 0.172, "birefringence_at_589_nm": 0.192, "abbe_number": 27, "onset_of_direct_absorption_at_1_per_μm_eV": 4.71, "onset_above_band_gap_eV": 0.08, "onset_of_direct_absorption_at_10_per_μm_eV": 5.03, "direct_absorption_at_589_nm_per_μm": 0, "efficiency_of_an_ideal_solar_cell_0.5_μm_thick_by_direct_absorption_percent": 0.0}, "ground_state": {"method": "r²SCAN+rVV10", "program": "dft", "energy_above_hull_meV_per_atom": 271, "magnetic_order": "none"}, "notes_on_the_results": {"notes": ["Every transition is moved up by 0.93 eV, which makes the least direct gap 4.70 eV, as in HSE06. The band gap in HSE06 is 4.63 eV, and without phonons nothing is absorbed between the two.", "The transition across r²SCAN+rVV10's least direct gap, at a point near k = (0.29, 0.06, 0.06), is forbidden or nearly so: its Kane energy 2|p|²/m is under 0.01 eV. The first transition at that point whose mean Kane energy is 1 eV or more lies 0.76 eV higher.", "Some polarisation reaches 1 per μm at 4.70 eV, and at 5.02 eV all of them do, a spread of 0.32 eV. The first polarisation lies along b and the last at 27° from c, 90° apart. In between, the strongest absorption falls back to 1.7 per μm, at 4.90 eV.", "Up to 12 eV, the mean ε₂, smoothed by 0.1 eV, has peaks of 4.8 at 6.3 eV, 2.8 at 6.9 eV, 2.2 at 7.5 eV and 2.0 at 9.5 eV.", "The remaining notes are on the crystal's structure and ground state.", "Its volume ends 6% smaller than in the measured structure from which it began. The calculation leaves out thermal and zero-point expansion."]}, "run_times": {"this_property": ["HSE06 single point with band energies (72 atoms, 12 k-points, bands at 8 k-points): 62 s on 32 vCPUs (Intel Xeon).", "r²SCAN+rVV10 single point with independent-particle optics (72 atoms, 24 k-points, 300 bands, k·p interpolation between the k-points): 2.2 min on 16 vCPUs (Intel Xeon).", "r²SCAN+rVV10 single point with independent-particle optics (72 atoms, 24 k-points, 1 k-point for the optics, 111 empty bands): 77 s on 16 vCPUs (Intel Xeon).", "Together these used 89 vCPU-minutes."]}}